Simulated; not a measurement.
{"formula": "Sn2TeS", "space_group": "R-3m", "property": "plasma frequency and Fermi velocity", "method": {"name": "r²SCAN+rVV10", "program": "The DFT code and BoltzTraP2 26.3.1", "known_error": "In our tests on 28 metals, its plasma frequencies missed the measured ones by 13% in the median and were mostly too high, most of all in the magnets Fe and FeSn, at 1.7 and 2.6 times the measured."}, "notes": ["The remaining notes are on the crystal's structure and ground state.", "The ground state's two gaps alone don't show whether spin–orbit coupling has inverted the bands."], "caution": "Some of these results are doubtful; see the notes after them.", "structure": {"cell": {"a": 4.293, "c": 20.827}, "sites": [["Sn", "6c", 0, 0, 0.2411], ["Te", "3a", 0, 0, 0], ["S", "3b", 0, 0, 0.5]], "relaxed_in": "r²SCAN+rVV10", "starting_structure": "a calculated one from the Alexandria database"}, "values": {"plasma_frequency_eV": null, "rms_fermi_velocity_1e5_m_per_s": null, "resistivity_times_mean_free_path_1e-16_ohm_m2": null}, "ground_state": {"method": "r²SCAN+rVV10", "program": "dft", "energy_above_hull_meV_per_atom": 70, "magnetic_order": "none"}, "notes_on_the_results": {"notes": ["The sums over the Fermi surface are at 300 K, without spin–orbit coupling. The plasma frequency is Drude's, unscreened. All electrons are taken to have one mean free path λ, which isn't calculated. Correlations that make electrons heavier are left out. The figures below failed a check, so they are only a guide, and aren't given as values.", "The plasma frequency is 0.42 eV in the ab plane and 0.47 along c, with a root mean square of 0.44. The root-mean-square velocity is 5.22 × 10⁵ m/s. On their own k-mesh, these sums have 0.007 states per eV and atom at the Fermi level.", "The resistivity times λ is 1600 × 10⁻¹⁶ Ω m² in the ab plane and 1200 along c, with a harmonic mean of 1500. A product of over 999 isn't given as a value, since it is only rough, and the k-mesh's noise can make it far too low.", "With under 0.02 states per eV and atom at the Fermi level the sums are unsure, since the k-meshes may miss or misjudge such small pockets of carriers.", "These figures aren't settled: between the two densest k-meshes that were used, the lowest, the middle and the highest plasma frequency differ by 0.06, 0.06 and 0.06 eV, and their root mean square by 13%.", "These figures fail our check of the slopes at some points, where the interpolated ones are about 9% too shallow.", "The remaining notes are on the crystal's structure and ground state.", "The ground state's bands, in r²SCAN+rVV10, touch or overlap only slightly, and that functional can close a real gap."]}, "run_times": {"this_property": ["r²SCAN+rVV10 single point with band energies, 7 runs (4 atoms, 196 k-points): from 8 s (bands at 98 k-points) to 15 s (bands at 320 k-points) on 4 vCPUs (AMD EPYC), summing to 83 s.", "r²SCAN+rVV10 single point with band energies, 8 runs (4 atoms, 196 k-points): from 7 s (bands at 512 k-points) to 23 s (bands at 3,137 k-points) on 16 vCPUs (AMD EPYC), summing to 2.2 min.", "BoltzTraP2, band interpolation and Boltzmann transport, 4 runs (4 atoms, 2 bands): from 3 s (98 irreducible k-points) to 14 s (1,513 irreducible k-points) on 4 vCPUs (AMD EPYC), summing to 26 s.", "BoltzTraP2, band interpolation and Boltzmann transport, 2 runs (4 atoms, 2 bands): 61 s (4,336 irreducible k-points) and 15 min (12,546 irreducible k-points) on 32 vCPUs (AMD EPYC).", "Together these used 9.0 vCPU-hours."]}}